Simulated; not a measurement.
{"material": "an amorphous solid of 43.1% SiO₂, 56.9% PbO by moles", "nominal_atomic_percent": {"O": 58.86, "Pb": 23.41, "Si": 17.73}, "how_its_cells_were_made": "The learned potential PET-MAD-S 1.6 cooled 6 melts of about 101 atoms (starting temperature 3800 to 4200 K) at 83 to 91 K/ps, with its pressure corrected to DFT's, to 45% of their starting temperature, and then to 300 K in a few ps. VASP, in r²SCAN+rVV10 without spin, then relaxed each glass's atoms and volume at 0 K. Springs kept the hot anions from pairing. So fast a quench leaves more disorder than a real glass has, and the composition may really crystallise or unmix.", "cell": "Number 2 of 6. One cell's values scatter about the glass's.", "atoms_in_the_cell": {"O": 59, "Pb": 23, "Si": 18}, "structure": {"method": "A learned potential's quench, last relaxed in r²SCAN+rVV10 by our DFT code.", "cubic_cell_side_angstrom": 11.811, "positions_angstrom": {"O": [[7.68, 1.1, 8.68], [4.77, 1.98, 9.86], [3.49, 11.5, 2.87], [0.58, 3.8, 6.11], [7.17, 6.09, 7.74], [8.38, 4.65, 2.99], [4.39, 10.49, 0.03], [4.59, 1.74, 1.64], [10.63, 6.69, 3.91], [11.75, 4.6, 3.03], [3.71, 0.5, 6.2], [4.75, 4.03, 0.41], [9.87, 2.33, 9.39], [9.57, 8.9, 10.45], [0.25, 9.24, 3.58], [5.99, 11.3, 2.01], [0.25, 4.49, 8.61], [2.76, 0.24, 9.96], [1.72, 11.31, 7.7], [5.83, 1.83, 6.56], [7.14, 2.99, 4.55], [9.28, 2.09, 3.55], [2.1, 5.29, 10.43], [7.83, 7.27, 3.34], [6.24, 8.81, 0.95], [3.62, 9.9, 8.75], [5.37, 0.87, 4.15], [11.45, 11.45, 2.1], [6.29, 5.26, 10.24], [3.68, 7.39, 9.62], [10.3, 6.23, 1.27], [1.24, 9.8, 9.89], [2.61, 3.55, 2.05], [0.81, 7.0, 2.19], [2.42, 10.18, 5.4], [1.2, 0.89, 5.65], [2.21, 7.57, 4.39], [10.64, 11.31, 4.56], [7.09, 11.02, 11.51], [4.2, 7.93, 7.08], [11.4, 6.18, 6.63], [7.19, 6.03, 1.15], [7.36, 2.44, 1.82], [5.84, 5.44, 3.44], [0.19, 1.39, 10.6], [8.86, 5.9, 9.83], [0.03, 6.74, 10.0], [2.83, 2.3, 11.6], [11.54, 4.33, 11.22], [9.15, 2.47, 6.86], [2.16, 5.71, 7.19], [9.6, 9.57, 2.85], [7.73, 3.73, 8.78], [9.88, 11.64, 10.44], [3.99, 3.0, 5.01], [5.97, 8.67, 8.82], [2.44, 2.68, 8.9], [9.84, 1.96, 0.21], [2.54, 8.99, 2.24]], "Pb": [[4.01, 9.47, 3.96], [8.47, 8.19, 1.07], [9.3, 4.67, 0.06], [2.21, 4.55, 4.02], [1.97, 7.64, 11.08], [5.56, 0.45, 8.35], [0.47, 2.63, 0.74], [5.24, 6.41, 0.16], [10.31, 4.66, 5.11], [9.33, 8.26, 4.65], [8.05, 1.09, 5.51], [0.46, 1.98, 7.86], [8.08, 10.42, 9.6], [11.67, 1.36, 3.88], [11.2, 10.08, 11.39], [3.63, 4.93, 8.78], [10.07, 7.46, 8.79], [8.64, 0.53, 1.53], [6.46, 2.94, 11.23], [1.8, 8.06, 6.54], [2.45, 10.96, 0.93], [6.51, 7.93, 6.81], [5.75, 4.47, 5.46]], "Si": [[2.23, 11.6, 6.14], [10.95, 10.42, 3.24], [4.66, 1.6, 5.45], [10.39, 1.37, 10.6], [8.0, 3.06, 3.17], [7.24, 5.87, 2.78], [8.58, 2.4, 8.37], [11.28, 6.09, 2.53], [2.29, 10.75, 9.12], [7.49, 5.33, 9.13], [3.71, 2.99, 1.05], [3.16, 1.82, 10.05], [4.87, 0.5, 2.65], [0.67, 5.09, 7.11], [0.51, 5.17, 10.09], [4.37, 8.47, 8.63], [1.41, 8.2, 3.12], [5.89, 10.35, 0.6]]}}, "density": {"method": "The volume that VASP's r²SCAN+rVV10 gave after the learned potential's quench.", "known_error": "It was 4% from the measured density (root mean square) in 45 oxide glasses and dense films.", "g_per_cm3": 6.26}, "thermal_conductivity": {"method": "Calculated by the harmonic theory of Allen and Feldman, in r²SCAN+rVV10 without spin, by our plane-wave PAW DFT code. That relaxed the cell's atoms again at its volume, to 0.003 eV/Å, and found its force constants by perturbation theory, at 500 eV and Γ. They were interpolated to 4×4×4 wavevectors, with the long-ranged forces of the Born charges. A mode's diffusivity sums its couplings to the others by the heat flux, and we gave that sum's delta function a Gaussian's standard deviation of 1 meV, which is four spacings of the lower half of the modes. The modes have Bose–Einstein statistics, and the structure is frozen at every temperature. Anharmonicity, the long free paths of sound waves, any electrons' heat and a film's interfaces are left out.", "known_error": "It usually reads low, and it failed its check on films. For about 55 bulk oxide glasses at room temperature, it gave a median 0.8 of the measured value, and 0.65 to 1.1 for eight in ten. About a quarter of those were measured as diffusivities, which we multiplied by our own heat capacities. For 19 oxide and nitride films the median was 0.8 too, but that range was 0.5 to 1.6, and it predicted the changes between one laboratory's films no better than assuming none. In–Zn and In–Ga–Zn oxides read 0.45 to 0.75, and no oxide of Hf or Zr could be checked. Other temperatures are nearly unchecked, and the cold values can be much lower still, as Si₃N₄'s was at 100 K.", "at_300_k_w_per_m_k": 0.401, "along_x_y_and_z_at_300_k_w_per_m_k": [0.384, 0.417, 0.402], "by_temperature_w_per_m_k": {"100 K": 0.251, "150 K": 0.31, "200 K": 0.35, "250 K": 0.379, "300 K": 0.401, "400 K": 0.431, "500 K": 0.451, "600 K": 0.463}}, "dielectric_response": {"method": "Perturbation theory in r²SCAN+rVV10 by our DFT code, on a shifted 2×2×2 mesh, with the ions' part from the harmonic modes at Γ. One soft mode can dominate that part in a cell.", "known_error": "These weren't themselves checked against measurements. In 356 oxide cells both constants were a median 2% above those of a method in VASP, whose static constant erred by about 25% against measured oxides. That one was 1.6 to 1.8 times too high for five of nine films with much La or Zr, and only 0.4 to 0.6 of the four highest measured constants, those of Nb₂O₅, SrTa₂O₆, LaLuO₃ and a bismuth borate.", "electronic_dielectric_constant": 3.76, "static_dielectric_constant": 15.1, "mean_born_charges_e": {"O": -2.13, "Pb": 2.87, "Si": 3.3}}, "run_times": ["r²SCAN+rVV10 relaxation, perturbation theory with a field and Allen–Feldman sums in our DFT code (100 atoms): 688 s on 16 vCPUs (AMD EPYC)."]}